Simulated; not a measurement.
{"step": "CuO(acac)* → CuO* + acac*", "abbreviations": {"acac": "acetylacetonate, C5H7O2"}, "face": "Cu(111)", "about": "Part of a network of reactions for the thermal atomic layer deposition of Cu on itself. The slab was cut from the crystal at rev-vdW-DF2's lattice (a = 3.608 Å), and is 6.2 Å thick, with its lowest 50% of atoms held. In rev-vdW-DF2's tests of this slab with Cl, CO and an adatom, a finer k-mesh than the energies' moved an energy of adsorption by up to 0.02 eV (1.4%), a wider cell (where the site was the same) by 0.03 eV (2.2%), and more held layers by 0.04 eV (3.0%), where the percentages are of those energies' mean size.", "method": "Plane-wave PAW DFT in our DFT code. rev-vdW-DF2 made the structures and vibrations, from starts that learned potentials proposed, and r²SCAN+rVV10, optB88-vdW and RPBE are single points on those structures. optB88-vdW is close kin to rev-vdW-DF2, so their agreement shows little, and RPBE has no dispersion, so it binds large fragments too weakly. A star marks what is adsorbed. Each fragment is alone in its cell on a clean face, where a film that grows is crowded and rough. Energies are electronic, with no zero-point energy unless they say so. The slab is Cu64, with its lowest 32 atoms held, in a cell of 0.90 nm² by 25 Å, with a dipole correction. Its k-mesh is 2×2 shifted for structures and 4×4 shifted for energies, which are extrapolated from a Gaussian smearing of 0.2 eV. Each energy had a search for lower electronic states. rev-vdW-DF2's also tested for a magnet, and the other methods have spin only where it found one. Wavenumbers are with the slab held still, so by the reduced mass the stretch of a bond to one of its atoms is too low, by up to about half where that atom is much the lighter. Reactants and products are each at their lowest found, and apart, from runs that aren't among those timed here. Atoms count as bonded within 1.22 times the sum of their covalent radii plus 0.1 Å, and hollows of different stacking aren't told apart.", "search": "The learned potential PET-MAD began 32 scans, and refined the lowest, which it also tried at 24 other places. Another learned potential climbed from 32 copies of the lowest tops. DFT tried 3 of the lowest paths, and a lower one may exist. Moves between sites and conformers are taken to be faster than the step. One calculator jumped between all these structures, which is the likely cause of any warning on its trajectory's energy.", "known_errors": ["Against 15 barriers of small molecules on Ru, Rh, Ir and NiAl, derived from measurements (three are those of functionals that match molecular beams, one of them RPBE), the mean absolute error was 0.41 eV (46% of the mean size) in rev-vdW-DF2, 0.50 (55%) in r²SCAN+rVV10, 0.35 (39%) in optB88-vdW and 0.16 (18%) in RPBE. On average rev-vdW-DF2 put the 7 from the gas 0.56 eV (77%) too low, the 5 splittings on the surface 0.29 eV (31%) too low and the 3 recombinations 0.28 eV (22%) too high. In rev-vdW-DF2, 29 differences between them of over 0.2 eV (0.87 on average) were 58% off, and 86% had the right sign. So rev-vdW-DF2 missed our pass mark (0.2 eV and 25%, with differences under 50% off and 85% right in sign). RPBE met it. Trends between faces are barely tested. No measured case had a halogen, a precursor or a large ligand, or was on Mo or a silicide.", "In all 26 whole reactions that were checked against tabulated enthalpies (of metal halides, carbonyls and RuO₄), all four methods put the way from the gaseous precursor to the film too far uphill, by a mean 1.6 to 1.9 eV a molecule (47% to 57% of the mean size). Their spread doesn't show this error, and how it's shared among the steps is unknown.", "A random 162 steps were searched again on PET-MAD alone, about three times as hard and from another seed. In rev-vdW-DF2 its top was over 0.1 eV lower (about 14% of a typical barrier) in 24, and that much higher in 11. Only 10 of the lower ones were converged saddles that lead to the products, and those were at most 0.5 eV lower.", "As a test of the program alone, VASP made r²SCAN+rVV10 single points on the same structures for 1099 steps of smaller fragments without spin. Its barriers differed from our DFT code's by a mean 0.004 eV (0.6% of their mean size), and by at most 0.03."], "outcome": "The top is a saddle that was converged on DFT's forces, with a negative curvature along its mode. DFT relaxations from its two sides gave the structures before and after it. Those could stop at 0.05 eV/Å, so either may be a shelf and no true minimum.", "top_above_the_reactants_eV": {"rev-vdW-DF2": 0.89, "r²SCAN+rVV10": 0.88, "optB88-vdW": 0.87, "RPBE": 0.9, "range": "0.03 eV, 3% of their mean size (0.02 eV without RPBE)"}, "reaction_energy_eV": {"rev-vdW-DF2": 0.87, "r²SCAN+rVV10": 0.87, "optB88-vdW": 0.86, "RPBE": 0.8, "range": "0.07 eV, 8% of their mean size (0.01 eV without RPBE)", "signs": "agree"}, "rates": {"about": "By transition-state theory, at kT/h over the highest in free energy of the top and the two sides, with no tunnelling, diffusion or count of equivalent paths. Where two fragments meet, a constant is per site, and is to be multiplied by both coverages. The adsorbate's atoms vibrate harmonically on a rigid slab, with imaginary modes and those under 50 cm⁻¹ raised to that, which understates the entropy of what is loosely bound.", "°C": [200, 300, 400], "forward": {"rev-vdW-DF2_zero_point_change_to_the_top_eV": -0.05, "rev-vdW-DF2_prefactor_over_the_top_at_300_°C_per_s": "1.6e+13", "log10_rate_constant_per_s": {"rev-vdW-DF2": [4.2, 5.8, 7.0], "r²SCAN+rVV10": [4.2, 5.8, 7.0], "optB88-vdW": [4.4, 6.0, 7.1], "RPBE": [4.0, 5.7, 6.9], "range": [0.4, 0.3, 0.2], "range_without_RPBE": [0.2, 0.2, 0.1]}}, "backward": {"rev-vdW-DF2_zero_point_change_to_the_top_eV": -0.02, "rev-vdW-DF2_prefactor_over_the_top_at_300_°C_per_s": "3.7e+12", "log10_rate_constant_per_s": {"rev-vdW-DF2": [12.6, 12.6, 12.6], "r²SCAN+rVV10": [12.6, 12.6, 12.6], "optB88-vdW": [12.7, 12.7, 12.7], "RPBE": [11.7, 11.9, 12.0], "range": [1.0, 0.8, 0.7], "range_without_RPBE": [0.1, 0.1, 0.1]}}}, "in_rev-vdW-DF2": {"apart": {"CuO(acac)*": "Cu to 3 Cu; O to 1 Cu; O to 3 Cu", "CuO*": "Cu to 3 Cu; O to 3 Cu", "acac*": "O to 2 Cu (×2)"}, "along_the_path": {"before": {"eV_against_the_top_on_the_structures_mesh": -0.8, "parting_Cu1–C8_Å": 1.99, "bonded": "Cu to 3 Cu; O to 1 Cu (×2); O to 3 Cu"}, "top": {"eV_against_the_top_on_the_structures_mesh": 0.0, "parting_Cu1–C8_Å": 3.2, "bonded": "Cu to 3 Cu; O to 1 Cu (×2); O to 3 Cu"}, "after": {"eV_against_the_top_on_the_structures_mesh": -0.06, "parting_Cu1–C8_Å": 4.16, "bonded": "Cu to 3 Cu; O to 2 Cu (×2); O to 3 Cu"}}, "at_the_top": {"bonds_to_the_slab_Å": {"Cu1–Cu(s)": [2.37, 2.38, 2.61], "O7–Cu(s)": [2.15], "O15–Cu(s)": [2.06], "O16–Cu(s)": [1.95, 2.01, 2.05]}, "own_bonds_Å": {"C2–C6": 1.5, "C6–O7": 1.29, "C6–C8": 1.41, "C8–C10": 1.41, "C10–C11": 1.5, "C10–O15": 1.28, "Cu1–O16": 1.97}, "bader_charge_e": -1.37, "bader_charges_e": {"Cu1": 0.32, "C2": 0.0, "C6": 0.76, "O7": -1.15, "C8": -0.08, "C10": 0.77, "C11": -0.0, "O15": -1.15, "O16": -1.0}, "work_function_eV": {"clean": 5.02, "with_it": 3.97}, "d_band_centre_of_the_bonded_atoms_when_clean_eV": -2.44, "largest_move_of_a_slab_atom_Å": 0.17, "wavenumbers_cm-1": "44i 39 51 64 79 94 111 112 124 130 153 164 177 243 264 323 367 369 403 500 517 608 630 764 914 917 991 997 1000 1006 1172 1237 1332 1338 1338 1405 1408 1419 1424 1485 1489 2909 2910 2981 2987 3035 3042 3094", "structure_Å": "Cu1 0.00 0.00 1.82; C2 3.44 -2.25 3.52; H3 3.83 -1.45 2.86; H4 3.18 -1.82 4.50; H5 4.24 -3.00 3.62; C6 2.25 -2.89 2.84; O7 2.51 -3.58 1.79; C8 0.95 -2.66 3.34; H9 0.86 -2.05 4.24; C10 -0.23 -3.25 2.84; C11 -1.56 -2.95 3.49; H12 -1.47 -2.28 4.35; H13 -2.23 -2.50 2.74; H14 -2.03 -3.90 3.80; O15 -0.24 -4.07 1.85; O16 -1.11 1.56 1.35; Cu(s) 0.04 -1.86 -0.01; Cu(s) -1.37 0.19 -0.10; Cu(s) 1.41 0.26 -0.08; Cu(s) 1.30 -4.17 0.11; Cu(s) -1.28 -4.16 0.07; Cu(s) -2.53 2.41 0.14; Cu(s) 0.10 2.47 0.13"}}, "run_times": ["a search for a fragment's poses with the learned potential PET-MAD (80 atoms): 1,249 s on 16 vCPUs (Intel Xeon).", "a search for a step's saddles with the learned potential PET-MAD (80 atoms): 2,534 s on 16 vCPUs (AMD EPYC).", "rev-vdW-DF2 search for a saddle and its ends in our DFT code, with the learned potential PET-MAD choosing the steps (80 atoms): 962 s on 16 vCPUs (Intel Xeon).", "rev-vdW-DF2 relaxation of a slab in our DFT code (64 atoms): 33 s on 16 vCPUs (AMD EPYC).", "rev-vdW-DF2 single point on a slab in our DFT code, with a search for lower electronic states, 3 runs (64 to 80 atoms): 22 to 634 s each on 16 vCPUs (AMD EPYC).", "r²SCAN+rVV10 single point on a slab in our DFT code, with a search for lower electronic states, 2 runs (64 to 80 atoms): 202 to 210 s each on 16 vCPUs (AMD EPYC).", "optB88-vdW single point on a slab in our DFT code, with a search for lower electronic states, 2 runs (64 to 80 atoms): 73 to 107 s each on 16 vCPUs (AMD EPYC, Intel Xeon).", "RPBE single point on a slab in our DFT code, with a search for lower electronic states, 2 runs (64 to 80 atoms): 50 s each on 16 vCPUs (AMD EPYC).", "searches for saddles and their ends with a learned potential, and not DFT (80 atoms): 27 s on one shared H100.", "rev-vdW-DF2 force constants of an adsorbate by finite differences in our DFT code, 3 runs (80 atoms): 462 to 906 s each on 16 vCPUs (AMD EPYC, Intel Xeon)."]}